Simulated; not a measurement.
{"formula": "Sr4Bi2O9", "space_group": "P2_1/c", "property": "point defect", "of": {"defect": "N on O's site", "site": ["O", "4e", 0.2256, 0.5388, 0.4666]}, "method": {"name": "HSE06 supercell at one k-point, with the atoms held where r²SCAN left them after a search in PBEsol, and corrected for its size", "program": "VASP 6.6.1, with our DFT code for the band gap and the permittivities, and pydefect 0.10.1 for the correction"}, "notes": ["The remaining notes are on the crystal's structure and ground state.", "The gap in r²SCAN is typically 20 to 30% too narrow, by our tests."], "caution": "Some of these results are doubtful; see the notes after them.", "values": {"host_band_gap_eV": 2.36, "stable_charges": null, "transition_levels": [{"charges": "+3/+2", "above_valence_band_eV": 0.66, "below_conduction_band_eV": 1.7}, {"charges": "+2/+1", "above_valence_band_eV": null, "below_conduction_band_eV": null}, {"charges": "+1/0", "above_valence_band_eV": null, "below_conduction_band_eV": null}]}, "structure": {"cell": {"a": 8.45, "b": 6.124, "c": 19.716, "beta": 114.96}, "sites": [["Sr", "4e", 0.0718, 0.0525, 0.8293], ["Sr", "4e", 0.1592, 0.001, 0.6673], ["Sr", "4e", 0.2499, 0.5528, 0.0097], ["Sr", "4e", 0.4177, 0.0477, 0.1667], ["Bi", "2a", 0, 0, 0], ["Bi", "2b", 0.5, 0, 0], ["Bi", "4e", 0.3303, 0.5069, 0.8376], ["O", "4e", 0.0912, 0.2107, 0.5548], ["O", "4e", 0.143, 0.6637, 0.5986], ["O", "4e", 0.1518, 0.0513, 0.3792], ["O", "4e", 0.194, 0.1896, 0.2462], ["O", "4e", 0.2166, 0.7133, 0.2788], ["O", "4e", 0.2256, 0.5388, 0.4666], ["O", "4e", 0.4623, 0.0336, 0.6907], ["O", "4e", 0.4697, 0.2046, 0.9065], ["O", "4e", 0.4967, 0.7176, 0.9353]], "relaxed_in": "r²SCAN", "starting_structure": "a guess, made by putting other elements into another crystal's structure, and relaxing or resizing it with learned potentials"}, "ground_state": {"method": "r²SCAN", "program": "our DFT code", "energy_above_hull_meV_per_atom": 0, "magnetic_order": "none"}, "notes_on_the_results": {"notes": ["Charges from +3 to −1 were calculated, in a supercell of 120 atoms whose images lie 10.4 Å apart. There, at one mean-value k-point, away from Γ, VASP relaxed 21 defect structures with PBEsol, and then, with r²SCAN, the best at each charge that the defect held. A relaxation stops, often at its first step in the second functional, once it is predicted to gain under 4 meV more in the first or 8 meV in the second, and that gain is counted. One that runs out of steps may have up to 50 meV left. The size correction (after Kumagai and Oba) uses a static permittivity of 16 to 25 by axis. Of three sites it is on the one that is lowest at a charge of −1, by 0.37 and 0.58 eV in PBEsol. Its other charges were started only there, and on another site its levels may differ. Of the nine sites that O has, only three were calculated.", "VASP then ran HSE06 on five of the defect's structures and on the perfect cell, with the atoms held. Those are the states that were stable in r²SCAN or might become so, and the hybrid hasn't tested any other charge. The valence-band top is the perfect cell's highest level, moved by r²SCAN's step from its k-point to the true top, and the gap of 2.4 eV is HSE06's by our DFT code. These values leave out spin–orbit coupling, which widens the ground state's gap by 0.03 eV.", "As the Fermi level rises through the gap, the defect's charge seems to go from +3 to +2, then +1, then 0. (+3/+2) lies 0.66 eV above the valence-band top and 1.70 eV below the conduction-band bottom. (+2/+1) isn't settled: at a charge of +1, a further electron may well be held like the one before it, but this method can't show by how much. (+1/0) isn't settled: at a charge of +1, a further electron may well be held like the one before it, but this method can't show by how much. It isn't known whether the defect can turn negative.", "Counting from the valence-band top, the study from r²SCAN's energies, in the same gap, has (+3/+2) at 0.98 eV; (+2/−1) at 2.19 eV.", "At a charge of +2, with one unpaired electron and 69% of the atoms' spin on two O, it has 2 O at 1.25 to 1.29 Å and 1 Sr at 2.71 Å, where O had 2 Bi at 2.14 to 2.28 Å and 2 Sr at 2.52 to 2.62 Å (of which 1 Sr is now 4.79 Å away and 2 Bi are now 2.99 to 3.04 Å away), and lies 2.1 Å off the site, and one O atom has moved 1.1 Å off its site. At a charge of +3, it has 2 O at 1.29 Å and 1 Sr at 2.64 Å, where O had 2 Bi at 2.14 to 2.28 Å and 2 Sr at 2.52 to 2.62 Å (of which 1 Sr is now 3.99 Å away and 2 Bi are now 2.61 to 2.95 Å away), and lies 1.2 Å off the site, and one O atom has moved 1.6 Å towards the defect's site.", "At a charge of +2, HSE06 leaves a force of 1.9 eV/Å, net of any in the perfect cell, on an atom, so that state might gain up to some tenths of an eV by relaxing.", "These further numbers aren't settled. By HSE06's own states, at +3, +2, +1, 0 and −1, (+2/+1) lies 0.29 eV inside the conduction band, and (+1/0) lies 0.44 eV inside the conduction band.", "At a charge of +2 it has moved so far that it is really an interstitial beside a vacancy. Only the nearest neighbours are listed, so longer bonds may be left out."], "on_the_method": {"known_error": "Only two deep acceptors' levels were checked, which were 0.06 and 0.13 eV deeper than measured."}}, "run_times": {"this_property": ["Our DFT code, r²SCAN single point (60 atoms, 12 k-points): 12 s on 16 vCPUs (Intel Xeon).", "Our DFT code, HSE06 single point with band energies (60 atoms, 8 k-points, bands at 3 k-points): 4.8 min on 32 vCPUs (Intel Xeon).", "Our DFT code, r²SCAN single point with band energies (60 atoms, 30 k-points, bands at 4 k-points): 33 s on 16 vCPUs (Intel Xeon).", "Our DFT code, r²SCAN DFPT Γ-point phonons, permittivity and Born charges with their ground state (60 atoms, 24 k-points, further k-points of its own for the field's response): 22 min on 16 vCPUs (Intel Xeon).", "pydefect, finite-size charge corrections, 27 runs: 2 to 4 s each on 4 vCPUs, summing to 78 s.", "Its runs, timed or not, include those on the perfect crystal, and the semilocal search for the defect's structures."]}}